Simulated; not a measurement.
{"formula": "NaYbP2S6", "space_group": "P-1", "property": "a calculation that gave no result", "of": "the band gap in LAK, TASK, mTASK or HLE17, semilocal stand-ins for a hybrid", "method": {"name": "a meta-GGA made for gaps, starting from the crystal as relaxed in r²SCAN", "program": "VASP 6.6.1", "settings": {"functional": "TASK"}, "in_general": "Each meta-GGA is self-consistent on the ground state's structure and magnetic order, without spin–orbit coupling. Against measured gaps, our mean signed errors for s–p semiconductors and for insulators over 4.5 eV were: TASK +0.1 and −0.5 eV, mTASK +0.4 and +0.5, LAK −0.2 and −2.4, HLE17 −0.3 and −1.7, and r²SCAN −0.6 and −2.5. All were low for oxides with empty d shells, and TASK averaged −0.7 in oxides and fluorides. VASP gives the levels, and our own scripts find the band edges. Any check in GPAW calls Libxc through a wrapper of our own for LAK and HLE17, and makes some of its PAW files afresh."}, "notes": ["Its times may leave out other runs that it had begun."], "structure": {"cell": {"a": 6.935, "b": 7.127, "c": 9.165, "alpha": 86.99, "beta": 87.95, "gamma": 88.47}, "sites": [["Na", "2i", 0.0333, 0.1053, 0.2174], ["Yb", "2i", 0.4785, 0.6182, 0.2474], ["P", "2i", 0.1501, 0.5366, 0.5281], ["P", "2i", 0.4343, 0.8907, 0.9355], ["S", "2i", 0.1497, 0.533, 0.7482], ["S", "2i", 0.2062, 0.7958, 0.0605], ["S", "2i", 0.2012, 0.7886, 0.427], ["S", "2i", 0.33, 0.3355, 0.4476], ["S", "2i", 0.3572, 0.3161, 0.0636], ["S", "2i", 0.3686, 0.0192, 0.7426]], "relaxed_in": "r²SCAN", "starting_structure": "a measured one from the Crystallography Open Database"}, "notes_on_the_results": {"notes": ["It was stopped before it finished."]}, "run_times": {"this_calculation": ["VASP, TASK ground state and band-edge search, including its r²SCAN start, unfinished (20 atoms, 60 k-points, spin-polarised): 6.0 h on 16 vCPUs (AMD EPYC)."]}}